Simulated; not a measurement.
{"formula": "Sr3Sc2Bi4", "space_group": "C2/m", "property": "dielectric response", "method": {"name": "r²SCAN perturbation theory for the field, and r²SCAN+rVV10 finite displacements for the vibrations, at 0 K", "program": "dft", "known_error": "In our tests against measurements, in r²SCAN, electronic permittivities over 5, in transition metals' compounds, were typically 16% too high (12 crystals), and static ones under 20 in those compounds were 13% off (10, mostly measured at room temperature)."}, "notes": ["In our tests on crystals that have gaps under 1.5 eV and no Pb or Bi, the electronic permittivity was up to 40% off.", "The indices and the reflectance, at normal incidence, hold well below the gap and above the vibrations, and the polarisability is by Clausius and Mossotti's relation. A single permittivity is a mean over directions, and the single index and the reflectance follow from the mean electronic permittivity. The principal indices are listed lowest first, and the birefringence is their spread.", "Tensors have x along a and y in the plane of a and b, and a Born tensor is that of the atom at its site's listed position, with a row for each direction of the field. An element's sites are numbered in the structure's order.", "The listed frequencies are harmonic, at Γ and transverse, with each degenerate set given once. Stability away from Γ wasn't calculated.", "The remaining notes are on the crystal's structure and ground state.", "The ground state's two gaps alone don't show whether spin–orbit coupling has inverted the bands.", "Without spin–orbit coupling, the gap in r²SCAN+rVV10 of a compound of Pb, Bi or Po can be far wider than the real one, as it is in PbTe and Bi₂Te₃.", "With spin–orbit coupling a gap in r²SCAN+rVV10 is usually too narrow, unless the bands are inverted, so it needn't be nearer the real one than the gap without."], "caution": "Some of these results are doubtful; see the notes after them.", "structure": {"cell": {"a": 15.142, "b": 4.785, "c": 10.553, "beta": 124.25}, "sites": [["Sr", "2a", 0, 0, 0], ["Sr", "4i", 0.3657, 0, 0.2636], ["Sc", "4i", 0.3212, 0, 0.6505], ["Bi", "4i", 0.0877, 0, 0.4037], ["Bi", "4i", 0.3224, 0, 0.916]], "relaxed_in": "r²SCAN+rVV10", "starting_structure": "a calculated one from the Alexandria database"}, "values": {"static_permittivity": 19.7, "electronic_permittivity": 12.4, "ionic_permittivity": 7.32, "refractive_index": 3.52, "principal_refractive_indices": [3.289, 3.462, 3.786], "birefringence": 0.497, "reflectance_below_the_gap": 0.311, "electronic_polarisability_Å3_per_formula_unit": 59.7, "static_permittivity_tensor": [[19.3, 0, -1.9], [0, 17.7, 0], [-1.9, 0, 22.1]], "electronic_permittivity_tensor": [[12.2, 0, -0.7], [0, 10.8, 0], [-0.7, 0, 14.1]], "born_charges_e": [{"site": "Sr1", "mean": 1.95, "tensor": [[1.52, 0, 0.44], [0, 2.22, 0], [0.5, 0, 2.12]]}, {"site": "Sr2", "mean": 2.75, "tensor": [[3.18, 0, -0.13], [0, 2.62, 0], [-0.23, 0, 2.45]]}, {"site": "Sc", "mean": 2.17, "tensor": [[1.2, 0, -0.05], [0, 2.26, 0], [-0.23, 0, 3.04]]}, {"site": "Bi1", "mean": -3.02, "tensor": [[-2.57, 0, -0.3], [0, -3.62, 0], [-0.36, 0, -2.87]]}, {"site": "Bi2", "mean": -2.88, "tensor": [[-2.58, 0, 0.26], [0, -2.36, 0], [0.57, 0, -3.69]]}], "infrared_active_frequencies_cm-1": [42, 50, 65, 84, 89, 99, 100, 129, 130, 182, 189, 236], "permittivity_that_each_adds": [0.13, 0.49, 1.13, 0.73, 0.77, 0.48, 1.41, 0.58, 0.48, 0.46, 0.41, 0.26], "other_optical_frequencies_cm-1": [48, 49, 56, 63, 68, 82, 94, 95, 113, 163, 192, 252], "highest_polar_longitudinal_frequency_cm-1": 243}, "ground_state": {"method": "r²SCAN+rVV10", "program": "dft", "energy_above_hull_meV_per_atom": 75, "magnetic_order": "none"}, "notes_on_the_results": {"notes": ["The least direct gap is only 0.70 eV in r²SCAN+rVV10, whose gaps are usually too narrow, and spin–orbit coupling is left out, so the electronic permittivity and the figures that follow from it may be far off.", "Of the 7.32 that the ions add to the mean permittivity, 1.41 comes from the vibration at 100 cm⁻¹ (kinetic energy 82% Sr and 18% Bi), 1.13 from that at 65 cm⁻¹ (70% Bi and 29% Sr) and 0.77 from that at 89 cm⁻¹ (86% Sr and 14% Bi). The lowest vibration that adds 0.1 or more is at 42 cm⁻¹ (71% Bi and 22% Sr), and adds 0.13. The polar vibrations' mean frequency, weighted by what each adds and taken over inverse squares, is 85 cm⁻¹.", "The lowest optical vibration's kinetic energy is 71% Bi and 22% Sr, and the highest one's 91% Sc.", "Spin–orbit coupling more than halves the gap in r²SCAN+rVV10, so these values, which leave it out, may be far off.", "The structure's symmetry forbids piezoelectricity."]}, "run_times": {"this_property": ["r²SCAN+rVV10 finite-difference Γ-point phonons with their ground state (9 atoms, 135 k-points): 73 s on 16 vCPUs (AMD EPYC).", "r²SCAN DFPT permittivity and Born charges with their ground state (9 atoms, 135 k-points, further k-points of its own for the field's response): 74 s on 16 vCPUs (Intel Xeon).", "Together these used 39 vCPU-minutes."]}}